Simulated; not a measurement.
{"formula": "ZrRhSb", "space_group": "F-43m", "property": "point defect", "of": {"defect": "interstitial H"}, "method": {"name": "r²SCAN supercell at one k-point, searched from several starting structures in PBEsol, corrected for its size, and set against HSE06's band edges", "program": "VASP 6.6.1, with our DFT code for the band edges and the permittivity, and pydefect 0.10.1 for the correction", "known_error": "Hydrogen's levels were 0.07 eV from measured ones on average in eight semiconductors; formation energies were 0.5 eV off for Schottky and Frenkel pairs, nearly all in halides, and a like calculation of neutral oxygen vacancies was 0.8 eV off."}, "notes": ["Charges from +1 to −1 were calculated, in a supercell of 48 atoms whose images lie 10.9 Å apart. There, at one mean-value k-point, away from Γ, VASP relaxed twelve defect structures with PBEsol, and then, with r²SCAN, the best at each charge that the defect held. A relaxation stops, often at its first step in the second functional, once it is predicted to gain under 4 meV more in the first or 8 meV in the second, and that gain is counted. One that runs out of steps may have up to 50 meV left. The size correction (after Kumagai and Oba) uses a static permittivity of 22.", "H₂ is taken as no richer than at 1000 K and 1 bar, and all else is at 0 K.", "Only its likeliest places were calculated, so a lower one may have been missed. Only the nearest neighbours are listed, so longer bonds may be left out.", "The remaining notes are on the crystal's structure and ground state.", "The gap in r²SCAN is typically 20 to 30% too narrow, by our tests."], "values": {"host_band_gap_eV": 1.54, "stable_charges": [1, -1], "transition_levels": [{"charges": "+1/-1", "above_valence_band_eV": 1.02, "below_conduction_band_eV": 0.52}], "formation_energy_with_fermi_level_at_valence_band_top_eV": {"+1": 0.91, "-1": 2.94}, "formation_energy_with_fermi_level_in_mid_gap_eV": 1.68, "growth_for_these_energies": {"favours_the_defect": "most", "chemical_potentials_from_elements_at_0_K_eV": {"H": -0.71}, "in_equilibrium_with": ["H₂ gas at 1000 K and 1 bar"]}}, "structure": {"cell": {"a": 6.296}, "sites": [["Zr", "4a", 0, 0, 0], ["Rh", "4c", 0.25, 0.25, 0.25], ["Sb", "4b", 0.5, 0.5, 0.5]], "relaxed_in": "r²SCAN", "starting_structure": "a calculated one from the Materials Project"}, "ground_state": {"method": "r²SCAN", "program": "our DFT code", "energy_above_hull_meV_per_atom": 0, "magnetic_order": "none"}, "notes_on_the_results": {"notes": ["Aligned by the mean electrostatic potential, HSE06's valence-band top lies 0.20 eV below r²SCAN's, and its conduction-band bottom 0.01 eV above r²SCAN's, whose gap is 1.32 eV with the supercell's settings. These values leave out spin–orbit coupling, which narrows the ground state's gap by 0.05 eV. Unless it is said below, a deep level stays put while those edges move, so its depth changes by that edge's shift.", "The level (+1/−1) takes more than one electron at once (negative U), and there the charge 0 lies 0.47 eV higher by a hydrogen-like estimate.", "At a charge of +1, it has 1 Rh at 1.64 Å. At a charge of −1, it has 4 Zr at 2.27 to 2.71 Å and 3 Sb at 2.72 Å."]}, "run_times": {"this_property": ["Our DFT code, r²SCAN single point (3 atoms, 5×5×5 k-mesh): 5 s on 4 vCPUs (Intel Xeon).", "Our DFT code, HSE06 single point with band energies (3 atoms, 6×6×6 k-mesh, bands at 3 k-points): 20 s on 16 vCPUs (Intel Xeon).", "Our DFT code, r²SCAN single point with band energies (3 atoms, 7×7×7 k-mesh, bands at 4 k-points): 7 s on 4 vCPUs (Intel Xeon).", "Our DFT code, r²SCAN DFPT Γ-point phonons, permittivity and Born charges with their ground state (3 atoms, 6×6×6 k-mesh, further k-points of its own for the field's response): 19 s on 4 vCPUs (AMD EPYC).", "pydefect, finite-size charge corrections, 12 runs: 2 s each on 4 vCPUs (AMD EPYC), summing to 24 s.", "Its runs, timed or not, include those on the perfect crystal, and any on an element, but not those behind its hull of competing phases."]}}